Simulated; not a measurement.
{"material": "amorphous B₅₁Ti₂₅Al₂₄ oxide", "nominal_atomic_percent": {"Al": 9.14, "B": 19.43, "O": 61.9, "Ti": 9.52}, "how_its_cells_were_made": "The learned potential PET-MAD-S 1.6 cooled 6 melts of about 98 atoms (starting temperature 3400 to 4100 K) at 93 to 110 K/ps, with its pressure corrected to DFT's, to 45% of their starting temperature, and then to 300 K in a few ps. VASP, in r²SCAN+rVV10 without spin, then relaxed each glass's atoms and volume at 0 K. Springs kept the hot anions from pairing. So fast a quench leaves more disorder than a real glass has, and the composition may really crystallise or unmix.", "cell": "Number 3 of 6. One cell's values scatter about the glass's.", "atoms_in_the_cell": {"Al": 9, "B": 19, "O": 60, "Ti": 9}, "structure": {"method": "A learned potential's quench, last relaxed in r²SCAN+rVV10 by our DFT code.", "cubic_cell_side_angstrom": 10.225, "positions_angstrom": {"Al": [[2.79, 9.58, 0.12], [9.6, 9.35, 4.48], [2.64, 9.37, 3.4], [3.11, 2.01, 8.41], [8.72, 7.68, 0.44], [8.91, 7.58, 7.3], [8.25, 0.71, 1.03], [1.47, 3.55, 4.98], [4.25, 2.79, 1.02]], "B": [[0.14, 9.97, 10.05], [2.48, 7.24, 1.8], [3.72, 4.96, 8.06], [3.54, 8.05, 8.29], [5.58, 0.6, 0.25], [6.43, 8.32, 5.97], [6.33, 9.05, 1.63], [7.89, 5.11, 1.64], [5.3, 8.86, 4.0], [1.5, 2.54, 0.69], [9.37, 2.78, 9.61], [8.82, 7.01, 3.14], [1.78, 6.14, 3.89], [3.32, 1.97, 3.59], [0.68, 6.83, 9.08], [6.67, 3.15, 4.98], [1.32, 0.52, 8.03], [3.87, 5.52, 0.31], [7.78, 1.18, 5.67]], "O": [[5.7, 8.59, 2.72], [3.24, 0.73, 3.1], [6.81, 8.22, 0.63], [4.26, 6.0, 3.87], [5.52, 3.76, 4.66], [6.54, 3.91, 8.26], [2.05, 6.8, 5.09], [8.79, 0.43, 5.24], [3.97, 5.34, 6.79], [4.09, 2.86, 2.76], [6.43, 0.18, 9.27], [4.0, 8.65, 4.37], [1.15, 9.27, 4.34], [2.71, 2.41, 4.72], [1.4, 9.99, 6.82], [9.04, 6.11, 4.16], [8.5, 6.51, 1.87], [5.57, 2.04, 0.17], [1.16, 10.11, 0.67], [9.99, 3.19, 4.53], [2.96, 3.81, 8.21], [8.63, 5.82, 7.02], [1.58, 6.91, 2.77], [6.58, 0.21, 1.45], [6.71, 5.0, 2.46], [9.08, 9.52, 0.33], [2.82, 8.57, 1.78], [3.06, 6.33, 0.99], [2.72, 8.13, 9.33], [4.93, 8.15, 8.48], [8.06, 7.31, 8.97], [4.09, 5.65, 9.17], [8.38, 1.99, 10.03], [6.27, 9.2, 4.94], [2.59, 0.37, 8.77], [0.73, 4.42, 6.39], [1.41, 2.03, 7.68], [6.93, 1.84, 4.77], [0.49, 2.81, 9.99], [1.68, 4.82, 3.84], [7.66, 3.95, 5.52], [9.05, 1.22, 2.46], [7.49, 1.43, 7.01], [8.87, 8.36, 3.21], [9.23, 3.7, 8.58], [3.12, 7.87, 6.99], [0.15, 7.19, 0.04], [1.25, 2.63, 1.99], [4.75, 1.86, 7.76], [4.52, 4.53, 1.0], [7.66, 5.09, 0.21], [4.42, 10.16, 0.45], [2.77, 2.43, 0.15], [9.67, 8.18, 5.83], [5.76, 7.15, 5.96], [8.85, 4.09, 1.98], [0.42, 7.54, 7.9], [7.3, 8.58, 7.04], [0.13, 0.15, 8.75], [1.16, 5.53, 8.91]], "Ti": [[1.32, 8.36, 6.21], [6.55, 8.61, 8.88], [6.38, 2.01, 8.32], [9.14, 4.85, 5.45], [0.99, 3.92, 8.11], [4.0, 6.7, 5.58], [5.1, 4.61, 3.12], [9.78, 2.81, 2.75], [7.8, 5.04, 8.67]]}}, "density": {"method": "The volume that VASP's r²SCAN+rVV10 gave after the learned potential's quench.", "known_error": "It was 4% from the measured density (root mean square) in 45 oxide glasses and dense films.", "g_per_cm3": 2.86}, "thermal_conductivity": {"method": "Calculated by the harmonic theory of Allen and Feldman, in r²SCAN+rVV10 without spin, by our plane-wave PAW DFT code. That relaxed the cell's atoms again at its volume, to 0.003 eV/Å, and found its force constants by perturbation theory, at 500 eV and Γ. They were interpolated to 4×4×4 wavevectors, with the long-ranged forces of the Born charges. A mode's diffusivity sums its couplings to the others by the heat flux, and we gave that sum's delta function a Gaussian's standard deviation of 1.7 meV, which is four spacings of the lower half of the modes. The modes have Bose–Einstein statistics, and the structure is frozen at every temperature. Anharmonicity, the long free paths of sound waves, any electrons' heat and a film's interfaces are left out.", "known_error": "It usually reads low, and it failed its check on films. For about 55 bulk oxide glasses at room temperature, it gave a median 0.8 of the measured value, and 0.65 to 1.1 for eight in ten. About a quarter of those were measured as diffusivities, which we multiplied by our own heat capacities. For 19 oxide and nitride films the median was 0.8 too, but that range was 0.5 to 1.6, and it predicted the changes between one laboratory's films no better than assuming none. In–Zn and In–Ga–Zn oxides read 0.45 to 0.75, and no oxide of Hf or Zr could be checked. Other temperatures are nearly unchecked, and the cold values can be much lower still, as Si₃N₄'s was at 100 K.", "at_300_k_w_per_m_k": 0.904, "along_x_y_and_z_at_300_k_w_per_m_k": [0.868, 0.898, 0.945], "by_temperature_w_per_m_k": {"100 K": 0.438, "150 K": 0.615, "200 K": 0.741, "250 K": 0.834, "300 K": 0.904, "400 K": 1.0, "500 K": 1.06, "600 K": 1.1}}, "dielectric_response": {"method": "Perturbation theory in r²SCAN+rVV10 by our DFT code, on a shifted 2×2×2 mesh, with the ions' part from the harmonic modes at Γ. One soft mode can dominate that part in a cell.", "known_error": "These weren't themselves checked against measurements. In 356 oxide cells both constants were a median 2% above those of a method in VASP, whose static constant erred by about 25% against measured oxides. That one was 1.6 to 1.8 times too high for five of nine films with much La or Zr, and only 0.4 to 0.6 of the four highest measured constants, those of Nb₂O₅, SrTa₂O₆, LaLuO₃ and a bismuth borate.", "electronic_dielectric_constant": 3.22, "static_dielectric_constant": 7.98, "mean_born_charges_e": {"Al": 3.0, "B": 2.57, "O": -1.9, "Ti": 4.26}}, "run_times": ["r²SCAN+rVV10 relaxation, perturbation theory with a field and Allen–Feldman sums in our DFT code (97 atoms): 426 s on 16 vCPUs (AMD EPYC)."]}